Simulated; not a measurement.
{"formula": "MgCo2Si", "space_group": "P4/mmm", "property": "surface energy and work function", "of": {"face": "(1 1 0)", "termination": "MgCo2Si, with MgCo2Si at 1.97 Å beneath it as cut"}, "method": {"name": "r²SCAN on a slab", "program": "dft", "known_error": "In our r²SCAN tests on four faces of Fe and Ni, work functions were 0.25 to 1.0 eV too low, and Fe's mean surface energy matched measurement; other magnets' are untested."}, "notes": ["The slab was started in the crystal's magnetic order, and no other was tried at the face.", "The surface stress is rough: in our test on one face of a metal, it went from 0.8 to 1.9 N/m with the mesh and the thickness.", "The moments are sizes, for each element's outermost atoms, however deep those lie. Each is within a sphere whose radius is about 0.4 of its atom's shortest bond, so a change in that bond at the face changes the value by that alone.", "The cut breaks 16.7 Co–Co (2.78 Å), 16.7 Co–Si (2.35 Å), 16.7 Mg–Co (2.63 Å) and 8.4 Mg–Mg (2.78 Å) bonds per nm², for the two new faces together.", "The slab is bare and stoichiometric. A learned potential (PET-OMat) chose its cut and starting positions, from which r²SCAN relaxed it. A reconstruction may have been missed, and no other thickness was tried.", "The remaining notes are on the crystal's structure and ground state.", "r²SCAN puts the magnetic metals Cr, Fe and Co too low in energy beside many of their compounds, so one that has been made can seem unstable, most of all where that element is among its competing phases.", "r²SCAN can give a metal moments that are too large, or that the real one lacks, and can choose the wrong order."], "structure": {"cell": {"a": 2.782, "c": 6.083}, "sites": [["Mg", "1a", 0, 0, 0], ["Co", "2h", 0.5, 0.5, 0.288], ["Si", "1b", 0, 0, 0.5]], "relaxed_in": "r²SCAN", "starting_structure": "a calculated one from the Alexandria database", "slab": {"atoms": 24, "thickness_A": 11.8, "surface_cell": {"a": 3.93, "b": 6.08, "gamma": 90.0}}}, "values": {"surface_energy_J_per_m2": 1.71, "work_function_eV": 4.36, "tensile_surface_stress_averaged_over_directions_N_per_m": 2.1, "outer_atoms_move_out_from_slab_middle_A": {"Mg": 0.29, "Co": -0.06, "Si": 0.01}, "moment_within_spheres_of_topmost_atoms_μB": {"Co": 1.22}, "their_moment_within_spheres_in_the_crystal_μB": {"Co": 0.65}}, "ground_state": {"method": "r²SCAN", "program": "dft", "energy_above_hull_meV_per_atom": 60, "magnetic_order": "antiferromagnetic"}, "run_times": {"this_property": ["The learned potential PET-OMat, first guess at the structure, which DFT may not use (8 atoms): 9 s on 4 vCPUs (Intel Xeon).", "The learned potential PET-OMat, screening and relaxations of candidate slabs, 3 runs (at most 96 atoms): from 23 s (1 face) to 2.7 min (14 faces) on 16 vCPUs, summing to 3.5 min.", "r²SCAN relaxation in a fixed cell, 6 runs (spin-polarised, cell with vacuum): from 18 s (16 atoms, 100 k-points, 4 steps) to 81 s (32 atoms, 42 k-points, 5 steps) on 16 vCPUs (AMD EPYC), summing to 4.9 min.", "r²SCAN single point, 9 runs (spin-polarised): from 11 s (8 atoms, 2,156 k-points) to 94 s (32 atoms, 90 k-points, cell with vacuum) on 16 vCPUs (AMD EPYC), summing to 6.2 min.", "Together these used 3.9 vCPU-hours.", "These runs were for 6 cuts of its faces together."]}}